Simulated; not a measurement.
{"formula": "Ce3Al", "space_group": "Pm-3m", "property": "a calculation that gave no result", "of": {"calculation": "magnetocrystalline anisotropy", "settings": {"functional": "r2SCAN", "self-consistent": false}}, "method": {"name": "magnetocrystalline anisotropy, for the crystal as relaxed in r²SCAN", "program": "dft"}, "notes": ["The remaining notes are on the crystal's structure and ground state.", "r²SCAN leaves the 4f electron of trivalent Ce at the Fermi level, which can make an insulator a metal. A partly filled 4f shell has several states in r²SCAN, and a calculation can end in one that is up to 0.1 eV per atom above the lowest.", "r²SCAN can give a metal moments that are too large, or that the real one lacks, and can choose the wrong order."], "structure": {"cell": {"a": 4.742}, "sites": [["Ce", "3c", 0, 0.5, 0.5], ["Al", "1a", 0, 0, 0]], "relaxed_in": "r²SCAN", "starting_structure": "a calculated one from the Materials Project"}, "ground_state": {"method": "r²SCAN", "program": "dft", "energy_above_hull_meV_per_atom": 0, "magnetic_order": "ferromagnetic"}, "notes_on_the_results": {"notes": ["No orbital moments are given, since the spins' response to spin–orbit coupling could not be solved. By its cubic symmetry the crystal has no anisotropy of second order."]}, "run_times": {"this_calculation": ["r²SCAN single point with force-theorem magnetic anisotropy, stopped by an error (4 atoms, 500 k-points, spin-polarised): 13 s on 16 vCPUs (AMD EPYC)."]}}